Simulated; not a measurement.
{"formula": "EuSe", "space_group": "Fm-3m", "property": "the elastic constants, and the bulk, shear and Young's moduli", "method": {"name": "small strains, starting from the crystal as relaxed in PBE", "program": "our DFT code", "run_in": "PBE", "as_run": ["Our DFT code strained the relaxed crystal, in PBE."], "in_general": "The cell is strained slightly along each independent direction, its atoms are relaxed, and the elastic constants are read from the stresses, in the ground state's own method and magnetic order. The moduli are Hill's means for a dense polycrystal at 0 K. They say how a perfect crystal gives at first, and nothing of when it yields or breaks. Our DFT code, VASP or ABINIT gives the forces and stresses, and our own scripts fit the constants to them. Outside our DFT code they also relax the atoms, and they correct VASP's stress for its cutoff.", "caveats": ["The ground state's runs didn't search the filling of the open d or f shell, so a state of lower energy, perhaps with a gap, may have been missed."]}, "notes": ["Our DFT code strained the relaxed crystal, in PBE."], "structure": {"cell": {"a": 6.109}, "sites": [["Eu", "4a", 0, 0, 0], ["Se", "4b", 0.5, 0.5, 0.5]], "relaxed_in": "PBE", "starting_structure": "a measured one from the Crystallography Open Database"}, "values": {"bulk_modulus_in_GPa": 43, "shear_modulus_in_GPa": 32, "Young's_modulus_in_GPa": 77}, "notes_on_the_results": {"notes": ["Elastic constants in GPa (atoms relaxed under strains of about 2%): C₁₁ = 113, C₁₂ = 8.6, C₄₄ = 22.5.", "A polycrystal, by Hill's mean: bulk modulus 43.4 GPa, shear modulus 31.8 GPa, Young's modulus 76.6 GPa, Poisson's ratio 0.21."]}, "run_times": {"this_calculation": ["Our DFT code, PBE relaxation in a fixed cell for the elastic constants, 2 runs (2 atoms, 19×19×19 k-mesh, spin-polarised, 1 step): 15 to 26 s each on 16 vCPUs (AMD EPYC).", "Our DFT code, PBE relaxation in a fixed cell for the elastic constants (2 atoms, 19×19×19 k-mesh, spin-polarised, 1 step): 11 s on 4 vCPUs (Intel Xeon).", "Together these used 12 vCPU-minutes."]}}